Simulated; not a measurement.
{"material": "Cd₀.₉₃₇₅Mg₀.₀₆₂₅Se/InAs on InAs(110)", "family": "junctions between semiconductors of different families", "design": {"substrate": "InAs", "face": "110", "first": "Cd0.9375Mg0.0625Se", "second": "InAs"}, "junction": "Cd₀.₉₃₇₅Mg₀.₀₆₂₅Se/InAs on InAs(110)", "substrate": "InAs", "face": "110", "method": "VASP. Each layer is strained to the substrate's lattice and relaxed in r²SCAN+rVV10. Its band edges are HSE06's, plus the shift that spin–orbit coupling gives the valence edge in r²SCAN. A superlattice of the two, relaxed in r²SCAN, lines them up. An alloy's conduction edge is the centre of its lowest unfolded valley. Its valence edge comes from the centre of its cell's three top levels, split again by the standard three-band formula, with its parents' calculated splitting under this strain and the cell's own strength of spin–orbit coupling.", "check_against_measurements": {"summary": "Against 14 measured junctions between families, the barrier for holes missed by 0.38 eV on average and by up to 0.75. Ten have germanium or its tin alloy as one side, six of them from one laboratory, and all ten steps came out too large in size. Only two join a III–V to a II–VI, and both came out about 0.2 eV too small. The other two, with silicon and copper chloride, came out 0.6 eV too small, and silicon-rich layers were left out of these rules after that was seen. Ten were measured on (001), where the offset depends on the interface's make-up, and all were calculated on (110). Barriers for electrons missed by 0.34 on average, their changes were no better than predicting none, and the gaps weren't scored.", "properties": {"barrier for holes": {"bar": "missed, with values 0.38 eV off on average against a bar of 0.34, though its error in a change is 0.17 where predicting no change has 0.49", "least_change_taken_as_resolved": "0.65 eV"}}, "failed": {"barrier for electrons": "an error in a change of 0.34 eV, against a bar of 0.17 and 0.33 for predicting no change"}}, "limits": "The atoms are at rest and the interfaces abrupt. Each layer is taken as coherent and uniform, whether or not it could be grown so. This method's gaps are mostly too small, by up to about 0.3 eV in cubic III–V compounds, 0.5 in cubic II–VI ones and 0.9 in ZnO, so it can close a narrow gap that is really open. Real interfaces between families mix and dope each other, which is left out. Against the centre of the top levels in cells of 256 atoms, in r²SCAN without spin–orbit coupling, an alloy's valence edge was mostly within 0.04 eV, but up to 0.12 too low in alloys of very unlike anions, whose highest, partly localised level lay up to 0.18 above it. The small cell also mixes the valleys, so the conduction edge can lie 0.3 eV above the cell's lowest level, and is then uncertain by about 0.1.", "definition": "A barrier is the step in energy that a carrier meets in passing from the first layer into the second, as the mean of the superlattice's two interfaces. For electrons it is the second layer's conduction edge less the first's, and for holes the first layer's valence edge less the second's.", "barriers_eV": {"HSE06": {"electrons": -0.31, "holes": -0.896}, "HSE06 with spin–orbit coupling": {"electrons": -0.31, "holes": -0.891}}, "alignment_as_calculated": "of type I, with both carriers in the second layer, though its smaller barrier is near enough to zero for the method's error to change the type", "first_layer": {"material": "Cd0.9375Mg0.0625Se", "cell": "one special quasirandom structure of 32 atoms", "unstrained_a_by_Vegards_law_A": 6.104, "mean_strain_in_plane_percent": -0.29, "strain_along_growth_axis_percent": 0.31, "mean_tensile_stress_in_plane_GPa": -0.2, "mean_bond_lengths_A": {"Cd–Se": 2.645, "Mg–Se": 2.572}, "band_gap_eV": {"HSE06": 1.613, "HSE06 with spin–orbit coupling": 1.501}, "HSE06_valleys_above_conduction_edge_eV": {"Γ": [0.0], "L": [1.83, 1.83, 1.79, 1.79], "X": [2.37, 2.37, 2.35], "Δ": [2.48, 2.48, 2.46]}, "splitting_of_top_two_valence_bands_from_its_parents_under_this_strain_eV": 0.017, "small_cells_own_highest_level_above_the_valence_edge_eV": -0.0, "structure_before_relaxing": {"cell_A": [[8.607, 0.0, 0.0], [0.0, 12.172, 0.0], [0.0, 0.0, 8.648]], "symbols": ["Cd", "Se", "Cd", "Se", "Cd", "Se", "Cd", "Se", "Cd", "Se", "Cd", "Se", "Cd", "Se", "Cd", "Se", "Cd", "Se", "Cd", "Se", "Cd", "Se", "Cd", "Se", "Cd", "Se", "Cd", "Se", "Cd", "Se", "Mg", "Se"], "positions_A": [[0.0, 0.0, 1.081], [0.0, 1.522, 3.243], [2.152, 3.043, 3.243], [2.152, 4.564, 1.081], [0.0, 0.0, 5.405], [0.0, 1.522, 7.567], [2.152, 3.043, 7.567], [2.152, 4.564, 5.405], [0.0, 6.086, 1.081], [0.0, 7.608, 3.243], [2.152, 9.129, 3.243], [2.152, 10.65, 1.081], [0.0, 6.086, 5.405], [0.0, 7.608, 7.567], [2.152, 9.129, 7.567], [2.152, 10.65, 5.405], [4.303, 0.0, 1.081], [4.303, 1.522, 3.243], [6.455, 3.043, 3.243], [6.455, 4.564, 1.081], [4.303, 0.0, 5.405], [4.303, 1.522, 7.567], [6.455, 3.043, 7.567], [6.455, 4.564, 5.405], [4.303, 6.086, 1.081], [4.303, 7.608, 3.243], [6.455, 9.129, 3.243], [6.455, 10.65, 1.081], [4.303, 6.086, 5.405], [4.303, 7.608, 7.567], [6.455, 9.129, 7.567], [6.455, 10.65, 5.405]]}, "structure_after_relaxing": {"cell_A": [[8.607, 0.0, 0.0], [0.0, 12.172, 0.0], [0.0, 0.0, 8.659]], "symbols": ["Cd", "Se", "Cd", "Se", "Cd", "Se", "Cd", "Se", "Cd", "Se", "Cd", "Se", "Cd", "Se", "Cd", "Se", "Cd", "Se", "Cd", "Se", "Cd", "Se", "Cd", "Se", "Cd", "Se", "Cd", "Se", "Cd", "Se", "Mg", "Se"], "positions_A": [[-0.013, -0.013, 1.08], [-0.001, 1.507, 3.247], [2.152, 3.049, 3.248], [2.152, 4.575, 1.079], [-0.011, -0.01, 5.415], [0.001, 1.513, 7.578], [2.152, 3.048, 7.579], [2.152, 4.573, 5.417], [-0.006, 6.105, 1.068], [-0.002, 7.603, 3.248], [2.152, 9.13, 3.249], [2.152, 10.642, 1.083], [-0.005, 6.104, 5.428], [-0.056, 7.654, 7.576], [2.152, 9.118, 7.578], [2.152, 10.643, 5.415], [4.316, -0.013, 1.08], [4.305, 1.507, 3.247], [6.455, 3.044, 3.249], [6.455, 4.562, 1.083], [4.314, -0.01, 5.415], [4.303, 1.513, 7.578], [6.455, 3.044, 7.579], [6.455, 4.561, 5.415], [4.309, 6.105, 1.067], [4.306, 7.603, 3.248], [6.455, 9.142, 3.242], [6.455, 10.601, 1.028], [4.308, 6.104, 5.428], [4.359, 7.654, 7.576], [6.455, 9.146, 7.565], [6.455, 10.606, 5.452]]}}, "second_layer": {"material": "InAs", "cell": "four atoms", "unstrained_a_by_Vegards_law_A": 6.086, "mean_strain_in_plane_percent": 0.0, "strain_along_growth_axis_percent": -0.0, "mean_tensile_stress_in_plane_GPa": -0.0, "mean_bond_lengths_A": {"In–As": 2.635}, "band_gap_eV": {"HSE06": 0.407, "HSE06 with spin–orbit coupling": 0.3}, "HSE06_valleys_above_conduction_edge_eV": {"Γ": [-0.0], "L": [1.19, 1.19, 1.19, 1.19], "X": [1.74, 1.74, 1.74], "Δ": [1.8, 1.8, 1.8]}, "r2SCAN_splitting_of_top_two_valence_bands_eV": 0.0, "structure_before_relaxing": {"cell_A": [[4.303, 0.0, 0.0], [0.0, 6.086, 0.0], [0.0, 0.0, 4.303]], "symbols": ["In", "As", "In", "As"], "positions_A": [[0.0, 0.0, 1.076], [0.0, 1.522, 3.228], [2.152, 3.043, 3.228], [2.152, 4.564, 1.076]]}, "structure_after_relaxing": {"cell_A": [[4.303, 0.0, 0.0], [0.0, 6.086, 0.0], [0.0, 0.0, 4.303]], "symbols": ["In", "As", "In", "As"], "positions_A": [[0.0, 0.0, 1.076], [0.0, 1.522, 3.228], [2.152, 3.043, 3.228], [2.152, 4.564, 1.076]]}}, "superlattice_before_relaxing": {"cell_A": [[8.607, 0.0, 0.0], [0.0, 12.172, 0.0], [0.0, 0.0, 34.532]], "symbols": ["Cd", "Se", "Cd", "Se", "Cd", "Se", "Cd", "Se", "Cd", "Se", "Cd", "Se", "Cd", "Se", "Cd", "Se", "Cd", "Se", "Cd", "Se", "Cd", "Se", "Cd", "Se", "Cd", "Se", "Cd", "Se", "Cd", "Se", "Mg", "Se", "Cd", "Se", "Cd", "Se", "Cd", "Se", "Cd", "Se", "Cd", "Se", "Cd", "Se", "Cd", "Se", "Cd", "Se", "Cd", "Se", "Cd", "Se", "Cd", "Se", "Cd", "Se", "Cd", "Se", "Cd", "Se", "Cd", "Se", "Mg", "Se", "In", "As", "In", "As", "In", "As", "In", "As", "In", "As", "In", "As", "In", "As", "In", "As", "In", "As", "In", "As", "In", "As", "In", "As", "In", "As", "In", "As", "In", "As", "In", "As", "In", "As", "In", "As", "In", "As", "In", "As", "In", "As", "In", "As", "In", "As", "In", "As", "In", "As", "In", "As", "In", "As", "In", "As", "In", "As", "In", "As", "In", "As", "In", "As"], "positions_A": [[8.594, 12.159, 1.08], [8.606, 1.507, 3.247], [2.152, 3.049, 3.248], [2.152, 4.575, 1.079], [8.596, 12.162, 5.415], [0.001, 1.513, 7.578], [2.152, 3.048, 7.579], [2.152, 4.573, 5.417], [8.601, 6.105, 1.068], [8.605, 7.603, 3.248], [2.152, 9.13, 3.249], [2.152, 10.642, 1.083], [8.602, 6.104, 5.428], [8.551, 7.654, 7.576], [2.152, 9.118, 7.578], [2.152, 10.643, 5.415], [4.316, 12.159, 1.08], [4.305, 1.507, 3.247], [6.455, 3.044, 3.249], [6.455, 4.562, 1.083], [4.314, 12.162, 5.415], [4.303, 1.513, 7.578], [6.455, 3.044, 7.579], [6.455, 4.561, 5.415], [4.309, 6.105, 1.067], [4.306, 7.603, 3.248], [6.455, 9.142, 3.242], [6.455, 10.601, 1.028], [4.308, 6.104, 5.428], [4.359, 7.654, 7.576], [6.455, 9.146, 7.565], [6.455, 10.606, 5.452], [8.594, 12.159, 9.739], [8.606, 1.507, 11.906], [2.152, 3.049, 11.906], [2.152, 4.575, 9.738], [8.596, 12.162, 14.074], [0.001, 1.513, 16.237], [2.152, 3.048, 16.238], [2.152, 4.573, 14.076], [8.601, 6.105, 9.726], [8.605, 7.603, 11.907], [2.152, 9.13, 11.908], [2.152, 10.642, 9.742], [8.602, 6.104, 14.087], [8.551, 7.654, 16.235], [2.152, 9.118, 16.237], [2.152, 10.643, 14.074], [4.316, 12.159, 9.739], [4.305, 1.507, 11.906], [6.455, 3.044, 11.908], [6.455, 4.562, 9.742], [4.314, 12.162, 14.074], [4.303, 1.513, 16.237], [6.455, 3.044, 16.238], [6.455, 4.561, 14.074], [4.309, 6.105, 9.726], [4.306, 7.603, 11.907], [6.455, 9.142, 11.901], [6.455, 10.601, 9.687], [4.308, 6.104, 14.087], [4.359, 7.654, 16.235], [6.455, 9.146, 16.224], [6.455, 10.606, 14.111], [8.607, 0.0, 18.394], [8.607, 1.522, 20.545], [2.152, 3.043, 20.545], [2.152, 4.564, 18.394], [8.607, 0.0, 22.697], [8.607, 1.522, 24.849], [2.152, 3.043, 24.849], [2.152, 4.564, 22.697], [8.607, 0.0, 27.001], [8.607, 1.522, 29.152], [2.152, 3.043, 29.152], [2.152, 4.564, 27.001], [8.607, 0.0, 31.304], [8.607, 1.522, 33.456], [2.152, 3.043, 33.456], [2.152, 4.564, 31.304], [8.607, 6.086, 18.394], [8.607, 7.608, 20.545], [2.152, 9.129, 20.545], [2.152, 10.65, 18.394], [8.607, 6.086, 22.697], [8.607, 7.608, 24.849], [2.152, 9.129, 24.849], [2.152, 10.65, 22.697], [8.607, 6.086, 27.001], [8.607, 7.608, 29.152], [2.152, 9.129, 29.152], [2.152, 10.65, 27.001], [8.607, 6.086, 31.304], [8.607, 7.608, 33.456], [2.152, 9.129, 33.456], [2.152, 10.65, 31.304], [4.303, 0.0, 18.394], [4.303, 1.522, 20.545], [6.455, 3.043, 20.545], [6.455, 4.564, 18.394], [4.303, 0.0, 22.697], [4.303, 1.522, 24.849], [6.455, 3.043, 24.849], [6.455, 4.564, 22.697], [4.303, 0.0, 27.001], [4.303, 1.522, 29.152], [6.455, 3.043, 29.152], [6.455, 4.564, 27.001], [4.303, 0.0, 31.304], [4.303, 1.522, 33.456], [6.455, 3.043, 33.456], [6.455, 4.564, 31.304], [4.303, 6.086, 18.394], [4.303, 7.608, 20.545], [6.455, 9.129, 20.545], [6.455, 10.65, 18.394], [4.303, 6.086, 22.697], [4.303, 7.608, 24.849], [6.455, 9.129, 24.849], [6.455, 10.65, 22.697], [4.303, 6.086, 27.001], [4.303, 7.608, 29.152], [6.455, 9.129, 29.152], [6.455, 10.65, 27.001], [4.303, 6.086, 31.304], [4.303, 7.608, 33.456], [6.455, 9.129, 33.456], [6.455, 10.65, 31.304]]}, "superlattice_after_relaxing": {"cell_A": [[8.607, 0.0, 0.0], [0.0, 12.172, 0.0], [0.0, 0.0, 34.532]], "symbols": ["Cd", "Se", "Cd", "Se", "Cd", "Se", "Cd", "Se", "Cd", "Se", "Cd", "Se", "Cd", "Se", "Cd", "Se", "Cd", "Se", "Cd", "Se", "Cd", "Se", "Cd", "Se", "Cd", "Se", "Cd", "Se", "Cd", "Se", "Mg", "Se", "Cd", "Se", "Cd", "Se", "Cd", "Se", "Cd", "Se", "Cd", "Se", "Cd", "Se", "Cd", "Se", "Cd", "Se", "Cd", "Se", "Cd", "Se", "Cd", "Se", "Cd", "Se", "Cd", "Se", "Cd", "Se", "Cd", "Se", "Mg", "Se", "In", "As", "In", "As", "In", "As", "In", "As", "In", "As", "In", "As", "In", "As", "In", "As", "In", "As", "In", "As", "In", "As", "In", "As", "In", "As", "In", "As", "In", "As", "In", "As", "In", "As", "In", "As", "In", "As", "In", "As", "In", "As", "In", "As", "In", "As", "In", "As", "In", "As", "In", "As", "In", "As", "In", "As", "In", "As", "In", "As", "In", "As", "In", "As"], "positions_A": [[8.606, 12.175, 1.034], [8.605, 1.403, 3.294], [2.152, 2.934, 3.284], [2.152, 4.488, 1.112], [8.592, 12.047, 5.45], [0.0, 1.413, 7.595], [2.152, 2.941, 7.578], [2.152, 4.48, 5.433], [8.608, 6.079, 1.031], [8.606, 7.496, 3.278], [2.152, 9.019, 3.253], [2.152, 10.587, 1.1], [8.601, 6.005, 5.459], [8.553, 7.554, 7.599], [2.152, 9.016, 7.575], [2.152, 10.537, 5.416], [4.305, 12.175, 1.034], [4.305, 1.403, 3.294], [6.455, 2.934, 3.266], [6.455, 4.493, 1.103], [4.319, 12.047, 5.45], [4.304, 1.413, 7.595], [6.455, 2.94, 7.573], [6.455, 4.465, 5.42], [4.302, 6.079, 1.031], [4.305, 7.496, 3.278], [6.455, 9.027, 3.281], [6.455, 10.584, 1.115], [4.309, 6.005, 5.459], [4.357, 7.554, 7.599], [6.455, 9.025, 7.588], [6.455, 10.491, 5.488], [8.593, 12.056, 9.748], [8.603, 1.404, 11.908], [2.152, 2.938, 11.88], [2.152, 4.474, 9.729], [8.599, 12.053, 14.069], [-0.001, 1.451, 16.22], [2.152, 3.035, 16.288], [2.152, 4.459, 14.044], [8.602, 6.0, 9.737], [8.604, 7.504, 11.908], [2.152, 9.027, 11.882], [2.152, 10.545, 9.729], [8.607, 5.988, 14.072], [8.571, 7.575, 16.222], [2.152, 9.131, 16.3], [2.152, 10.536, 14.046], [4.317, 12.056, 9.748], [4.308, 1.404, 11.908], [6.455, 2.943, 11.885], [6.455, 4.461, 9.73], [4.312, 12.053, 14.069], [4.304, 1.451, 16.22], [6.455, 3.037, 16.291], [6.455, 4.458, 14.047], [4.309, 6.0, 9.737], [4.306, 7.504, 11.908], [6.455, 9.04, 11.877], [6.455, 10.502, 9.68], [4.303, 5.988, 14.072], [4.34, 7.575, 16.222], [6.455, 9.06, 16.204], [6.455, 10.5, 14.085], [8.578, -0.008, 18.457], [8.604, 1.625, 20.521], [2.152, 3.153, 20.513], [2.152, 4.637, 18.348], [8.607, 0.107, 22.682], [8.607, 1.625, 24.838], [2.152, 3.147, 24.846], [2.152, 4.657, 22.684], [8.606, 0.104, 26.992], [8.607, 1.623, 29.147], [2.152, 3.149, 29.157], [2.152, 4.669, 27.001], [8.606, 0.117, 31.311], [8.607, 1.579, 33.487], [2.152, 3.063, 33.389], [2.152, 4.678, 31.312], [8.601, 6.115, 18.465], [8.603, 7.724, 20.54], [2.152, 9.244, 20.535], [2.152, 10.715, 18.368], [8.609, 6.186, 22.686], [8.608, 7.71, 24.838], [2.152, 9.234, 24.849], [2.152, 10.754, 22.697], [8.607, 6.192, 26.994], [8.607, 7.711, 29.148], [2.152, 9.235, 29.157], [2.152, 10.754, 27.003], [8.607, 6.205, 31.312], [8.608, 7.664, 33.49], [2.152, 9.15, 33.387], [2.152, 10.763, 31.311], [4.332, -0.008, 18.457], [4.307, 1.625, 20.521], [6.455, 3.156, 20.535], [6.455, 4.623, 18.362], [4.303, 0.107, 22.682], [4.303, 1.625, 24.838], [6.455, 3.147, 24.851], [6.455, 4.664, 22.697], [4.304, 0.104, 26.992], [4.304, 1.623, 29.147], [6.455, 3.148, 29.158], [6.455, 4.669, 27.004], [4.304, 0.117, 31.312], [4.304, 1.579, 33.487], [6.455, 3.063, 33.385], [6.455, 4.678, 31.311], [4.309, 6.115, 18.465], [4.307, 7.724, 20.54], [6.455, 9.261, 20.502], [6.455, 10.645, 18.274], [4.302, 6.186, 22.686], [4.303, 7.71, 24.838], [6.455, 9.233, 24.835], [6.455, 10.754, 22.68], [4.304, 6.192, 26.994], [4.304, 7.711, 29.148], [6.455, 9.236, 29.156], [6.455, 10.751, 26.995], [4.304, 6.205, 31.312], [4.303, 7.664, 33.49], [6.455, 9.149, 33.396], [6.455, 10.761, 31.315]]}, "run_times": ["r²SCAN+rVV10 relaxation of a strained layer in VASP, 2 runs (4 to 32 atoms): 54 to 2,206 s each on 16 vCPUs (AMD EPYC).", "r²SCAN and HSE06 levels of a strained layer in VASP, 2 runs (4 to 32 atoms): 94 to 2,455 s each on 16 vCPUs (AMD EPYC).", "r²SCAN levels of a strained layer, without and with spin–orbit coupling, in VASP, 2 runs (4 to 32 atoms): 46 to 667 s each on 16 vCPUs (AMD EPYC, Intel Xeon).", "r²SCAN relaxation of the superlattice in VASP, 2 runs (128 atoms): 4,294 to 4,510 s each on 60 vCPUs (AMD EPYC, Intel Xeon)."]}